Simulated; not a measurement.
{"formula": "Pr2Ni12P7", "space_group": "P-6", "property": "Bader charges", "method": {"name": "r²SCAN, with Bader's analysis of the density", "program": "our DFT code", "known_error": "In our tests on ten compounds of lanthanides with 4f in the core, our DFT code's charge on the lanthanide was 0.03 to 0.08 e higher than VASP's, and no other element's differed by more."}, "notes": ["Sites are numbered by element in the order of the structure's list, and are given only where an element's atoms differ by 0.05 e or more.", "A Bader charge is not an oxidation state: in a salt it's usually smaller, and in an alloy it also counts how the atoms share the space.", "Our own script averages the atoms' charges, and gives any maximum of the density on a bond between two like atoms of a non-metal or metalloid to those atoms.", "Electrons between the atoms, as in an electride, count as an atom's unless the density has a maximum there.", "The remaining notes are on the crystal's structure and ground state.", "Pr is calculated as trivalent, with its 4f electrons held in the core, so their moment and levels are left out. Its PAW file is pslibrary's, regenerated with an added f projector that was set by agreement with VASP."], "structure": {"cell": {"a": 9.053, "c": 3.747}, "sites": [["Pr", "1a", 0, 0, 0], ["Pr", "1d", "1/3", "2/3", 0.5], ["Ni", "3j", 0.0963, 0.3931, 0], ["Ni", "3j", 0.3958, 0.2103, 0], ["Ni", "3k", 0.0447, 0.759, 0.5], ["Ni", "3k", 0.552, 0.1268, 0.5], ["P", "1e", "2/3", "1/3", 0], ["P", "3j", 0.0693, 0.6323, 0], ["P", "3k", 0.2705, 0.0368, 0.5]], "relaxed_in": "r²SCAN", "starting_structure": "a calculated one from the Materials Project"}, "values": {"mean_charges_e": {"Pr": 1.54, "Ni": 0.11, "P": -0.63}, "charges_of_unlike_sites_e": {"Ni1": 0.03, "Ni2": 0.08, "Ni3": 0.03, "Ni4": 0.3, "P1": -0.35, "P2": -0.66, "P3": -0.7}, "mean_basin_volumes_Å3": {"Pr": 17.3, "Ni": 10.7, "P": 14.7}}, "ground_state": {"method": "r²SCAN", "program": "our DFT code", "energy_above_hull_meV_per_atom": 37, "magnetic_order_without_4f_moments": "none"}, "run_times": {"this_property": ["Our DFT code, r²SCAN single point with Bader charges (21 atoms, 468 k-points): 56 s on 16 vCPUs (AMD EPYC)."]}}